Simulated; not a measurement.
{"formula": "Mg4Ta2O9", "space_group": "P-3c1", "property": "point defect", "of": {"defect": "W on Ta's site"}, "method": {"name": "DD-RSH-CAM supercell at one k-point, with the atoms relaxed from where r²SCAN left them after a search in PBEsol, and corrected for its size, with r²SCAN's changes of energy in a larger supercell of 270 atoms", "program": "VASP 6.6.1, with our DFT code for the band gap and the permittivities, and pydefect 0.10.1 for the correction", "known_error": "Seventeen donors' levels were 0.19 eV from measured ones on average, but the six deeper than 0.1 eV were 0.4 off and the worst 1.7; those tests had no larger supercell and no relaxation in the hybrid."}, "notes": ["Charges from +1 to −3 were calculated, in a supercell of 120 atoms whose images lie 10.3 Å apart. There, at one mean-value k-point, away from Γ, VASP relaxed 25 defect structures with PBEsol, and then, with r²SCAN, the best at each charge that the defect held. A relaxation stops, often at its first step in the second functional, once it is predicted to gain under 4 meV more in the first or 8 meV in the second, and that gain is counted. One that runs out of steps may have up to 50 meV left. The size correction (after Kumagai and Oba) uses a static permittivity of 11.4 to 12.9 by axis.", "Spin–orbit coupling is left out, though it is strong in the 5d shell of W, so any level or spin that involves that shell is less sure.", "The remaining notes are on the crystal's structure and ground state.", "In a wide-gap oxide of Ti, V, Nb, Ta, Mo or W, the gap in r²SCAN is typically 0 to 15% below the measured edge of absorption, by our tests."], "caution": "Some of these results are doubtful; see the notes after them.", "values": {"stable_charges": null, "transition_levels": null}, "structure": {"cell": {"a": 5.156, "c": 14.03}, "sites": [["Mg", "4d", "1/3", "2/3", 0.0162], ["Mg", "4d", "1/3", "2/3", 0.3094], ["Ta", "4c", 0, 0, 0.1426], ["O", "6f", 0.2885, 0, 0.25], ["O", "12g", 0.0287, 0.3467, 0.9153]], "relaxed_in": "r²SCAN", "starting_structure": "a measured one from the Crystallography Open Database"}, "ground_state": {"method": "r²SCAN", "program": "our DFT code", "energy_above_hull_meV_per_atom": 0, "magnetic_order": "none"}, "notes_on_the_results": {"notes": ["VASP then relaxed the perfect cell and five of the defect's structures in DD-RSH-CAM, on the same lattice. The perfect cell's atoms moved by up to 0.02 Å, which gained 0.41 eV, and the defect's structures were given the same moves beforehand. The valence-band top is the perfect cell's highest level, moved by r²SCAN's step from its k-point to the true top. The gap of 7.87 eV is DD-RSH-CAM's by our DFT code on r²SCAN's structure, plus the 0.18 eV by which relaxing widened it at the cell's k-point. These values leave out spin–orbit coupling, which narrows the ground state's gap by 0.06 eV. DD-RSH-CAM's share of exact exchange falls from 100% at short range to 28% at long range, which is the inverse of the crystal's electronic permittivity, and is half way between at 0.3 Å. Where a band edge is made of d levels whose shell isn't full, DD-RSH-CAM's gap can be far too wide: by 1 to 3 eV in the monoxides from MnO to NiO (Liu et al., 2020, J. Phys.: Condens. Matter 32, 015502). In our tests it is 0.7 eV too wide in TiO₂, whose shell is empty, and in LiCoO₂, whose cobalt has no moment, it is 6.5 eV where HSE06 gives 4.2.", "With r²SCAN, VASP also relaxed the states that are stable or nearly so in a larger supercell, of 270 atoms whose images lie 15.5 Å apart, and corrected them likewise. That changed their energies by −0.02 eV at +1, 0.00 eV at 0, −0.01 eV at −1 and −0.04 eV at −2. DD-RSH-CAM wasn't run in that cell, and its energies at those charges are given the same changes.", "Its levels in DD-RSH-CAM aren't settled, since not every run finished soundly.", "Counting from the valence-band top, the study from r²SCAN's energies, in HSE06's gap of 6.0 eV, has (+1/0) at 4.27 eV; (0/−1) at 5.04 eV; (−1/−2) at 5.58 eV. That puts (+1/0) 1.69 eV, (0/−1) 0.91 eV and (−1/−2) 0.37 eV below HSE06's conduction-band bottom.", "These further numbers aren't settled. By DD-RSH-CAM's own states, at +1, 0, −1 and −2, (+1/0) lies 2.96 eV below the conduction-band bottom, and (0/−2) lies 1.53 eV below the conduction-band bottom."]}, "run_times": {"this_property": ["Our DFT code, r²SCAN DFPT permittivity and Born charges with their ground state (30 atoms, 36 k-points, further k-points of its own for the field's response): 14 s on 16 vCPUs (AMD EPYC).", "Our DFT code, RPA@r²SCAN dielectric matrix at one q-point with its ground state (30 atoms, 4 k-points, 1,347 empty bands, 150 eV screening cutoff): 45 s on 16 vCPUs (AMD EPYC).", "Our DFT code, DD-RSH-CAM single point (30 atoms, 36 k-points): 60 s on 16 vCPUs (AMD EPYC).", "Our DFT code, DD-RSH-CAM's screened stand-in single point with band energies (30 atoms, 36 k-points, bands at 3 k-points): 2.3 min on 16 vCPUs (Intel Xeon).", "Our DFT code, HSE06 single point with band energies (30 atoms, 36 k-points, bands at 3 k-points): 1.7 min on 16 vCPUs (AMD EPYC).", "Our DFT code, r²SCAN single point with band energies (30 atoms, 72 k-points, bands at 4 k-points): 19 s on 4 vCPUs (Intel Xeon 6975P-C).", "Our DFT code, r²SCAN DFPT Γ-point phonons, permittivity and Born charges with their ground state (30 atoms, 36 k-points, further k-points of its own for the field's response): 61 s on 16 vCPUs (AMD EPYC).", "pydefect, finite-size charge corrections, 32 runs: 2 to 4 s each on 4 vCPUs, summing to 84 s.", "Its runs, timed or not, include those on the perfect crystal, and the semilocal search for the defect's structures."]}}